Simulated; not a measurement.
{"formula": "Ba6Mg23", "space_group": "Fm-3m", "property": "phonon-limited electrical resistivity", "method": {"name": "An attempt at harmonic phonons and their coupling to each spin's electrons by linear response in PBEsol, without spin–orbit coupling", "program": "dft", "known_error": "It leaves out magnons and disorder of the spins, and in our tests it gave 0.24 to 0.79 times the measured resistivities of seven magnets that are ordered at 300 K, and Fe's current a polarisation of 21%, against 77% measured in a film (arXiv:2412.20531)."}, "notes": ["It's in PBEsol since we don't run r²SCAN's linear response on magnets."], "caution": "The crystal's structure or ground state is in some doubt; see the notes after the results.", "values": {"resistivity_300K_microohm_cm": null}, "structure": {"cell": {"a": 15.213}, "sites": [["Ba", "24e", 0.2888, 0, 0], ["Mg", "4a", 0, 0, 0], ["Mg", "24d", 0, 0.25, 0.25], ["Mg", "32f", 0.1234, 0.1234, 0.1234], ["Mg", "32f", 0.3223, 0.3223, 0.3223]], "relaxed_in": "r²SCAN", "starting_structure": "a calculated one from the Materials Project"}, "ground_state": {"method": "r²SCAN", "program": "dft", "energy_above_hull_meV_per_atom": 0, "magnetic_order": "ferromagnetic", "kind_of_order_is_decided_in_this_method": false}, "notes_on_the_results": {"notes": ["No value is given. Its moments change by 100% with the smearing and k-points of the linear response, so they are too fragile for it. For the linear response, the crystal was first relaxed again in PBEsol, where its volume is 3.1% smaller. The moments within its atoms' spheres are within 1% of the ground state's, and its net moment is 0.83 μB per formula unit, against the ground state's 0.88.", "The remaining notes are on the crystal's structure and ground state.", "The magnetic order is undecided, since a rougher run with opposed spins, which are slight within the atomic spheres, ended near or below parallel spins and wasn't followed up. DFT often gives a metal weak moments that the real one lacks, so this one's may not be real."]}, "run_times": {"this_property": ["PBEsol single point (29 atoms, 16 k-points, spin-polarised): 16 s on 4 vCPUs (AMD EPYC).", "PBEsol single point (29 atoms, 5×5×5 k-mesh, spin-polarised): 26 s on 16 vCPUs (AMD EPYC).", "PBEsol relaxation (29 atoms, 4×4×4 k-mesh, spin-polarised, 4 steps): 32 s on 16 vCPUs (AMD EPYC).", "PBEsol DFPT electron–phonon coupling with its ground state and Boltzmann resistivity, out of memory (29 atoms, 32 k-points, 4-point q-mesh, spin-polarised): 2.9 h on 60 vCPUs (Intel Xeon).", "Together these used 176 vCPU-hours."]}}